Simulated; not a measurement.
{"formula": "BaHAsO4·H2O", "space_group": "Pbca", "property": "band gap", "method": {"name": "HSE06, without phonons or spin–orbit coupling, but for the values that name the coupling", "program": "dft"}, "notes": ["Coordinates of k are in the reciprocal axes of the conventional cell."], "structure": {"cell": {"a": 7.812, "b": 8.729, "c": 14.625}, "sites": [["Ba", "8c", 0.1382, 0.1847, 0.0826], ["H", "8c", 0.0472, 0.6745, 0.6329], ["H", "8c", 0.0951, 0.5992, 0.7277], ["H", "8c", 0.2254, 0.7452, 0.8081], ["As", "8c", 0.1512, 0.0602, 0.3866], ["O", "8c", 0.009, 0.6616, 0.0666], ["O", "8c", 0.0911, 0.6107, 0.8452], ["O", "8c", 0.1197, 0.5964, 0.6617], ["O", "8c", 0.1831, 0.5566, 0.4588], ["O", "8c", 0.2133, 0.161, 0.2872]], "relaxed_in": "r²SCAN", "starting_structure": "a calculated one from the Materials Project"}, "values": {"band_gap_eV": 6.16, "gap_type": "direct", "valence_top_at": "Γ", "conduction_bottom_at": "Γ", "least_direct_gap_eV": 6.16, "band_gap_with_spin_orbit_eV": 6.16}, "ground_state": {"method": "r²SCAN", "program": "dft", "energy_above_hull_meV_per_atom": 0, "band_gap_eV": 4.96, "magnetic_order": "none"}, "notes_on_the_results": {"notes": ["The valence bands are as high at a point near k = (0, 0.33, 0.44), to within 0.01 eV.", "Spin–orbit coupling doesn't change the gap in r²SCAN on this structure, and so is taken not to change HSE06's."], "on_the_method": {"known_error": "In our tests on 19 crystals other than halides to which it gave over 6 eV, HSE06 missed the measured gap, mostly an edge of absorption, by 0.65 eV on average, and was usually too narrow."}}, "run_times": {"this_property": ["HSE06 single point with band energies (80 atoms, 8 k-points, bands at 5 k-points): 80 s on 32 vCPUs (Intel Xeon).", "r²SCAN+SOC single point with band energies (80 atoms, 12 k-points, with a search for the band edges over many further k-points): 72 s on 16 vCPUs (AMD EPYC).", "Together these used 62 vCPU-minutes.", "Of these, the runs added for a study of the band edges with spin–orbit coupling (methods run: r²SCAN+SOC) used 19 vCPU-minutes.", "A calculation may also rest on runs that weren't added for it."]}}